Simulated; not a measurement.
{"formula": "HfCo3P2", "space_group": "C2/m", "property": "plasma frequency and Fermi velocity", "method": {"name": "r²SCAN", "program": "The DFT code and BoltzTraP2 26.3.1", "known_error": "In our tests on 28 metals, its plasma frequencies missed the measured ones by 13% in the median and were mostly too high, most of all in the magnets Fe and FeSn, at 1.7 and 2.6 times the measured."}, "notes": ["BoltzTraP2 interpolated the bands from 845 irreducible k-points. The sums over the Fermi surface are at 300 K, without spin–orbit coupling. The plasma frequency is Drude's, unscreened. All electrons are taken to have one mean free path λ, which isn't calculated. Correlations that make electrons heavier are left out.", "These are the figures of the magnetic order that is given, and can change much with that order.", "The remaining notes are on the crystal's structure and ground state.", "r²SCAN puts the magnetic metals Cr, Fe and Co too low in energy beside many of their compounds, so one that has been made can seem unstable, most of all where that element is among its competing phases.", "r²SCAN can give a metal moments that are too large, or that the real one lacks, and can choose the wrong order."], "caution": "The crystal's structure or ground state is in some doubt; see the notes after the results.", "values": {"plasma_frequency_eV": 1.61, "rms_fermi_velocity_1e5_m_per_s": 1.9, "resistivity_times_mean_free_path_1e-16_ohm_m2": 39.7, "lowest_plasma_frequency_eV": 1.07, "highest_plasma_frequency_eV": 2.01, "resistivity_times_mean_free_path_along_best_axis_1e-16_ohm_m2": 27.3, "resistivity_times_mean_free_path_along_worst_axis_1e-16_ohm_m2": 69.8, "spin_polarisation_of_current_percent": -11}, "structure": {"cell": {"a": 14.485, "b": 3.552, "c": 8.826, "beta": 107.68}, "sites": [["Hf", "2a", 0, 0, 0], ["Hf", "4i", 0.1531, 0, 0.6904], ["Co", "2d", 0, 0.5, 0.5], ["Co", "4i", 0.0411, 0, 0.3322], ["Co", "4i", 0.2185, 0, 0.391], ["Co", "4i", 0.3217, 0, 0.0375], ["Co", "4i", 0.3799, 0, 0.7981], ["P", "4i", 0.1991, 0, 0.1329], ["P", "4i", 0.3612, 0, 0.5464], ["P", "4i", 0.4614, 0, 0.2178]], "relaxed_in": "r²SCAN", "starting_structure": "a calculated one from the Alexandria database"}, "ground_state": {"method": "r²SCAN", "program": "dft", "energy_above_hull_meV_per_atom": 38, "magnetic_order": "ferromagnetic", "kind_of_order_is_decided_in_this_method": false}, "notes_on_the_results": {"notes": ["The plasma frequency is 2.01 eV along b, 1.62 along a and 1.07 normal to the ab plane, with a root mean square of 1.61.", "The resistivity times λ is 27.3 × 10⁻¹⁶ Ω m² along b, 40.6 along a and 69.8 normal to the ab plane, with a harmonic mean of 39.7.", "The mean plasma frequency is 1.08 eV for the majority spin and 1.20 eV for the minority spin, which add in squares. In these sums the two spins have 0.22 and 0.11 states per eV and atom, with root-mean-square velocities of 1.56 and 2.42 × 10⁵ m/s. With one relaxation time, the current's spin polarisation is 11%, in favour of the minority spin.", "The remaining notes are on the crystal's structure and ground state.", "The magnetic order is undecided, since the lowest states are too close to rank with confidence."]}, "run_times": {"this_property": ["r²SCAN single point with band energies, 6 runs (18 atoms, 480 k-points, spin-polarised): from 53 s (bands at 111 k-points) to 99 s (bands at 320 k-points) on 16 vCPUs (AMD EPYC), summing to 8.5 min.", "BoltzTraP2, band interpolation and Boltzmann transport, 3 runs (18 atoms, 15 bands): from 6 s (111 irreducible k-points) to 8 s (845 irreducible k-points) on 4 vCPUs (AMD EPYC), summing to 20 s.", "Together these used 2.3 vCPU-hours."]}}